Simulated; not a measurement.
{"property": "formation energy and charge levels of a defect in a 2D semiconductor or insulator", "host": "monolayer h-BN (honeycomb)", "formula": "BN", "defect": "Bi on a site of B beside a vacancy on a site of N", "symbol": "Bi_B–v_N", "series": ["Atoms on a site of B, beside a vacancy on a site of N, in monolayer h-BN, with what is put in changing", "Monolayers with Bi on the site of a cation beside a vacancy on the site of an anion, with the host changing"], "method": "Plane-wave PAW DFT in our DFT code, on a free-standing monolayer that repeats only in its plane, with no symmetry and no vibrations. r²SCAN+rVV10 made 71 rough relaxations in a cell of 50 sites at one k-point, from different sites, remade bonds, random moves and net spins, and from the lowest neutral shapes among 120 relaxations in the learned potential PET-MAD and in another. r²SCAN+rVV10 relaxed the lowest few at each charge in the main cell of 162 sites at Γ, and HSE06, which has no dispersion here, relaxed the lowest few of those, and each charge's shape at the next. r²SCAN+rVV10 also tried HSE06's lowest. rev-vdW-DF2 relaxed only r²SCAN+rVV10's lowest, or failing that HSE06's. Each of these three functionals has its own lattice, which is held. Forces were brought under 0.025 eV/Å. The charges from −2 to +2 were tried. The screened hybrid is a single point on HSE06's structure. It is r²SCAN with a share of exact exchange that follows the sheet's calculated screening, from 18% at short range to 100% at long range. Spin–orbit coupling is only in the values that name it, which are single points with any moment along the normal. Each listed charge's lowest state in the main cell was tested by our DFT code's search for lower electronic states. A charged cell is corrected to a lone defect by our own form of the dielectric-slab correction (after Komsa and others, Phys. Rev. X 4, 031044), with r²SCAN+rVV10's static polarisabilities and the far atoms' potentials.", "lab_check_and_known_error": "This kind missed its lab check for levels, sites and ionisation energies, and passed it for the type of doping. The levels were measured by tunnelling in Mo and W dichalcogenides on substrates, while these sheets are free, and are themselves uncertain by 0.1 to 0.35 eV. With spin–orbit shifts added, HSE06's one-electron levels missed 21 measured depths by 0.30 eV on average (14% of the gap, against a mark of 10%), mostly by being shallower, and ordered 87% of clearly different pairs rightly. Its charge transition levels missed 12 by 0.29 eV (15%), the screened hybrid's by 0.27 (14%), and both ordered only 55% rightly. HSE06 had the measured type of doping in 24 of 26 cases, and the site, shape or spin in 10 of 14, some of them measured on thicker crystals, and two hosts' ionisation energies missed by 3% on average. Before doubtful measurements were set aside those were 25 of 29, 10 of 15 and, for three hosts, 6%. No formation energy was checked against a measurement. In r²SCAN+rVV10, and mostly in Mo and W dichalcogenides, a cell about twice as large moved formation energies and levels by 0.02 eV on average (under 1% of the mean energy or gap), though a shallow carrier's can move by 0.2. In that functional VASP repeated 49 formation energies to 0.02 eV on average (0.7% of their mean size), and 99 levels to under 0.01 eV (0.3% of the gap). In 59 cases from across this kind, a search with three times the starts found an HSE06 state that was over 0.1 eV lower (4% of a typical gap) at 10 of 195 charges, by up to 0.85 eV, though at none in a Mo or W dichalcogenide.", "definitions": "A defect counts as named while its guests stay near their sites and no other atom leaves its own by most of a bond. Other defects of the same atoms, such as swaps, weren't searched in full. Charge transition levels are thermodynamic, between the lowest shapes and spins found at each charge, and include the weakly screened energy of charging a sheet in vacuum. Of the band gaps, only the screened hybrid's and G₀W₀'s have that energy too, so a level just beyond another method's edge (a negative depth) can be inside a free sheet's gap. The screened hybrid's depths can be a few tenths of an eV too large, as its gap is mostly wider than G₀W₀'s and lacks spin–orbit coupling. A substrate or a dielectric would narrow the gap, and make donors and acceptors shallower. A carrier spreads over the cell if its mean weight on the outer half of the atoms is over 60% of that on all. A charge that is only such a carrier isn't counted, and a method that doesn't hold a charge has no value for its levels. A defect that is positive at mid-gap acts as a donor, and one that is negative as an acceptor, while a neutral one may still be a deep trap. There two charges are given where a level lies within 0.1 eV, and a neutral defect's spread carrier counts as given up. The screening length is 2π times the in-plane polarisability. One-electron levels are Kohn–Sham eigenvalues above that method's valence band, aligned by the far atoms with no charge correction. They're among the ten bands on either side of the last filled one, less those that spread over the cell. Without spin or spin–orbit coupling each holds two electrons. HSE06's solid reservoirs have r²SCAN+rVV10's cells, which are scaled to its own minimum unless they hold layers, chains or molecules. In a limit that is rich in one of the host's elements, the monolayer sets the other's, and no further compound is considered. A method in which the monolayer is unstable against its elements has no such limits. Heights count from the bent sheet, and nearest atoms are in Å from the defect's middle, with z along the normal. Moments are Hirshfeld's. A small v is a vacancy.", "notes": ["The bottom of this sheet's conduction band is a weakly bound state near the vacuum level, so depths from it are less sure.", "Bi_B–v_N(+1) bends or strains the whole cell, so its energy depends on the cell's size.", "Bi_B–v_N(-1) bends or strains the whole cell, so its energy depends on the cell's size.", "At the charge +2, r²SCAN+rVV10 didn't hold a further hole at the defect.", "In r²SCAN+rVV10 the level to the charge -2 lies well inside the conduction band, and isn't listed."], "host_values": {"lattice_constants_Å": {"HSE06": [2.495], "r²SCAN+rVV10": [2.499], "rev-vdW-DF2": [2.509]}, "bonds_in_HSE06_Å": {"B–N": [1.44]}, "band_gap_eV": {"HSE06": 5.67, "screened hybrid": 7.72, "r²SCAN+rVV10": 5.21, "rev-vdW-DF2": 4.36, "r²SCAN+rVV10 with spin–orbit coupling": 5.21, "G₀W₀ from r²SCAN, on HSE06's structure": 7.34}, "valence_band_from_the_vacuum_eV": {"HSE06": -6.57, "screened hybrid": -7.85, "r²SCAN+rVV10": -6.04, "rev-vdW-DF2": -5.97, "r²SCAN+rVV10 with spin–orbit coupling": -6.04}, "static_screening_length_in_r²SCAN+rVV10_Å": 8.6, "formation_energy_eV_per_formula_unit": {"HSE06": -2.67, "r²SCAN+rVV10": -2.69, "rev-vdW-DF2": -2.55}}, "formation_energy_when_neutral_eV": {"caution": "Some of these results are doubtful; see the notes after them.", "from solid Bi (R-3m), α-B and N₂ gas": {"HSE06": 9.77, "r²SCAN+rVV10": 9.66, "rev-vdW-DF2": 9.32}, "on the two limits": "They are lower bounds, since a guest's own compounds with the host's elements may form first, which can raise them by several eV.", "B-rich, with Bi from solid Bi (R-3m)": {"HSE06": 7.1, "r²SCAN+rVV10": 6.97, "rev-vdW-DF2": 6.77}, "N-rich, with Bi from solid Bi (R-3m)": {"HSE06": 7.1, "r²SCAN+rVV10": 6.97, "rev-vdW-DF2": 6.77}, "notes_on_the_results": {"caution": ["The defect bends or strains the whole cell, so its energies depend on the cell's size, and a substrate would change them."]}}, "energy_to_part_it_into_its_two_neutral_defects_eV": {"HSE06": 3.78, "r²SCAN+rVV10": 3.69, "rev-vdW-DF2": 3.63}, "charge_with_the_Fermi_level_at_mid_gap": {"HSE06": "0", "screened hybrid": "0", "r²SCAN+rVV10": "0", "rev-vdW-DF2": "0"}, "charges_stable_within_the_gap": {"HSE06": [1, 0, -1], "screened hybrid": [1, 0, -1]}, "charge_transition_levels": [{"transition": "(+1/0)", "from_the_vacuum_eV": {"HSE06": -4.81, "screened hybrid": -4.95, "r²SCAN+rVV10": -4.82, "rev-vdW-DF2": -4.94, "r²SCAN+rVV10 with spin–orbit coupling": -4.85}, "above_the_valence_band_eV": {"HSE06": 1.76, "screened hybrid": 2.9, "r²SCAN+rVV10": 1.22, "rev-vdW-DF2": 1.03, "r²SCAN+rVV10 with spin–orbit coupling": 1.19}, "below_the_conduction_band_eV": {"HSE06": 3.91, "screened hybrid": 4.82, "r²SCAN+rVV10": 3.99, "rev-vdW-DF2": 3.33, "r²SCAN+rVV10 with spin–orbit coupling": 4.01}}, {"transition": "(0/-1)", "from_the_vacuum_eV": {"HSE06": -2.78, "screened hybrid": -2.78, "r²SCAN+rVV10": -2.72, "rev-vdW-DF2": -2.99, "r²SCAN+rVV10 with spin–orbit coupling": -2.75}, "above_the_valence_band_eV": {"HSE06": 3.79, "screened hybrid": 5.07, "r²SCAN+rVV10": 3.33, "rev-vdW-DF2": 2.98, "r²SCAN+rVV10 with spin–orbit coupling": 3.29}, "below_the_conduction_band_eV": {"HSE06": 1.88, "screened hybrid": 2.65, "r²SCAN+rVV10": 1.88, "rev-vdW-DF2": 1.38, "r²SCAN+rVV10 with spin–orbit coupling": 1.91}}], "agreement_of_the_methods": "HSE06, r²SCAN+rVV10 and rev-vdW-DF2 agree on the sign of the formation energy from the elements, and span 0.45 eV, or 5% of the largest. HSE06, screened hybrid, r²SCAN+rVV10 and rev-vdW-DF2 agree on its charge at mid-gap. From the vacuum, the 4 functionals' (+1/0) levels span 0.14 eV, or 2% of HSE06's gap. From the vacuum, the 4 functionals' (0/-1) levels span 0.27 eV, or 5% of HSE06's gap.", "states": [{"charge": 1, "method": "HSE06", "net_spin_μB": 0, "structure": "One Bi lies 1.36 Å along the normal and 0.38 Å sideways from a site of B, with 2 N at 2.09 Å and 2 B at 2.69 Å. A site of N is empty, and around it B–B is 2.56 Å, against 2.50 Å in the perfect sheet. The two sites are 1.44 Å apart. The sheet bends by 0.6 Å across the cell.", "Bader_charges_e": ["Bi +1.30"], "one_electron_levels_in_the_gap_eV": {"HSE06": ["3.17: empty, 48% on B, 27% on N, 25% on Bi", "3.28: empty, 48% on B, 30% on Bi, 22% on N", "4.99: empty, 57% on B, 22% on Bi, 21% on N", "5.24: empty, 37% on Bi, 32% on N, 31% on B", "5.38: empty, 60% on B, 20% on N, 19% on Bi", "5.62: empty, 72% on B, 25% on N"], "r²SCAN+rVV10 with spin–orbit coupling": ["2.19 (×2): empty", "2.68 (×2): empty", "4.20 (×2): empty", "4.63 (×2): empty", "4.78 (×2): empty", "4.90 (×2): empty", "4.98 (×2): empty", "5.11 (×2): empty"]}, "charge_correction_eV": 0.92, "nearest_atoms": ["Bi 0.00 -0.23 -1.89", "B -1.28 1.60 -0.39", "B 1.28 1.61 -0.39", "N 1.41 -1.37 -0.85", "N -1.41 -1.37 -0.85", "N 2.46 0.82 -0.35", "N -2.46 0.82 -0.36", "N -1.24 3.00 -0.30", "N 1.24 3.00 -0.30", "B 2.55 -0.65 -0.45", "B -2.55 -0.65 -0.45", "B 1.28 -2.79 -0.62", "B -1.28 -2.79 -0.62", "B 0.00 3.75 -0.27", "N 0.00 -3.48 -0.65"]}, {"charge": 0, "method": "HSE06", "net_spin_μB": 1, "structure": "One Bi lies 1.32 Å along the normal and 0.55 Å sideways from a site of B, with 2 N at 2.20 Å and 2 B at 2.46 Å. A site of N is empty, and around it B–B is 2.78 Å, against 2.50 Å in the perfect sheet. The two sites are 1.44 Å apart. The sheet bends by 0.8 Å across the cell.", "largest_moments_μB": ["Bi 0.23", "B 0.20", "B 0.20", "N 0.07", "N 0.07"], "Bader_charges_e": ["Bi +1.01"], "one_electron_levels_in_the_gap_eV": {"HSE06": ["0.12: up, filled, 87% on N, 13% on B", "0.34: up, filled, 60% on N, 24% on B, 16% on Bi", "1.86: up, filled, 51% on B, 32% on N, 17% on Bi", "4.75: up, empty, 62% on B, 24% on N, 14% on Bi", "5.60: up, empty, 44% on B, 44% on N, 12% on Bi", "0.17: down, filled, 85% on N, 14% on B", "0.57: down, filled, 45% on N, 31% on B, 24% on Bi", "3.56: down, empty, 49% on B, 27% on N, 24% on Bi", "4.98: down, empty, 61% on B, 23% on N, 16% on Bi"], "r²SCAN+rVV10 with spin–orbit coupling": ["0.16: filled", "0.22: filled", "0.31: filled", "0.45: filled", "1.71: filled", "2.83: empty", "3.93: empty", "4.21: empty", "5.13 (×2): empty"]}, "nearest_atoms": ["Bi 0.00 -0.11 -1.94", "B 1.39 1.51 -0.71", "B -1.39 1.51 -0.72", "N 1.40 -1.39 -0.82", "N -1.40 -1.39 -0.83", "N 1.27 2.92 -0.57", "N -1.27 2.92 -0.57", "B 1.28 -2.79 -0.62", "B -1.28 -2.79 -0.62", "N 2.56 0.77 -0.41", "N -2.56 0.77 -0.43", "B 2.57 -0.69 -0.46", "B -2.57 -0.69 -0.48", "B 0.00 3.63 -0.54", "N 0.00 -3.51 -0.64"], "next_states_found": [{"higher_by_eV": {"HSE06": 0.2}, "net_spin_μB": 1, "structure": "One Bi lies 1.66 Å along the normal and 0.21 Å sideways from a site of B, with 2 N at 2.12 Å. A site of N is empty, and around it B–B is 2.11 Å, against 2.50 Å in the perfect sheet. The two sites are 1.44 Å apart. The sheet bends by 0.7 Å across the cell."}]}, {"charge": -1, "method": "HSE06", "net_spin_μB": 0, "structure": "One Bi lies 1.38 Å along the normal and 0.71 Å sideways from a site of N, with 2 B at 2.32 Å and 2 N at 2.35 Å. A site of B is empty, and around it N–N is 2.78 Å, against 2.50 Å in the perfect sheet. The two sites are 1.44 Å apart. The sheet bends by 0.9 Å across the cell.", "Bader_charges_e": ["Bi +0.79"], "one_electron_levels_in_the_gap_eV": {"HSE06": ["0.13: filled, 85% on N, 14% on B", "0.22: filled, 81% on N, 15% on B", "0.53: filled, 64% on N, 18% on B, 18% on Bi", "1.13: filled, 75% on N, 22% on B", "1.53: filled, 37% on N, 32% on Bi, 31% on B", "2.78: filled, 45% on B, 36% on N, 18% on Bi", "5.63: empty, 55% on B, 28% on N, 17% on Bi"], "r²SCAN+rVV10 with spin–orbit coupling": ["0.14 (×2): filled", "0.25 (×2): filled", "0.54 (×2): filled", "1.16 (×2): filled", "1.41 (×2): filled", "2.67 (×2): filled", "4.85 (×2): empty"]}, "charge_correction_eV": 0.92, "nearest_atoms": ["Bi 0.00 0.01 -2.11", "N -1.39 -1.43 -0.89", "N 1.39 -1.43 -0.89", "B -1.44 1.42 -0.97", "B 1.44 1.42 -0.97", "B 1.28 -2.82 -0.68", "B -1.27 -2.82 -0.68", "N -1.29 2.86 -0.74", "N 1.29 2.86 -0.74", "B -2.56 -0.75 -0.54", "B 2.56 -0.75 -0.55", "N -2.59 0.72 -0.50", "N 2.59 0.72 -0.51", "B 0.00 3.55 -0.70", "N 0.00 -3.56 -0.68"]}], "lowest_neutral_shapes_of_the_search": [{"method": "r²SCAN+rVV10, roughly, in the small cell", "above_the_lowest_eV": 0.0, "net_spin_μB": 1, "structure": "One Bi lies 1.33 Å along the normal and 0.57 Å sideways from a site of B, with 2 N at 2.21 Å and 2 B at 2.46 Å. A site of N is empty, and around it B–B is 2.76 Å, against 2.50 Å in the perfect sheet. The two sites are 1.44 Å apart. The sheet bends by 0.5 Å across the cell."}, {"method": "r²SCAN+rVV10, roughly, in the small cell", "above_the_lowest_eV": 0.28, "net_spin_μB": 1, "structure": "One Bi lies 1.62 Å along the normal and 0.22 Å sideways from a site of B, with 2 N at 2.13 Å. A site of N is empty, and around it B–B is 2.17 Å, against 2.50 Å in the perfect sheet. The two sites are 1.45 Å apart. The sheet bends by 0.4 Å across the cell."}], "run_times": ["r²SCAN+rVV10 single point in our DFT code (50 atoms): 9 s on 4 vCPUs (AMD EPYC).", "r²SCAN+rVV10 rough relaxations of the search, up to eight in turn, in our DFT code, 15 runs (49 atoms): 28 to 6,184 s each on 4 vCPUs (AMD EPYC 9755).", "relaxations with a learned potential, and not DFT (49 atoms): 4 s on one shared H100.", "relaxations with the learned potential PET-MAD, and not DFT (49 atoms): 109 s on 16 vCPUs (Intel Xeon).", "r²SCAN+rVV10 single point in our DFT code, 5 runs (161 to 162 atoms): 28 to 142 s each on 16 vCPUs (AMD EPYC, AMD EPYC 9755, Intel Xeon 6975P-C).", "r²SCAN+rVV10 relaxation in our DFT code, 7 runs (161 atoms): 288 to 1,884 s each on 16 vCPUs (AMD EPYC 9755, Intel Xeon 6975P-C, Intel Xeon Platinum 8488C).", "HSE06 single point in our DFT code (162 atoms): 16 s on one H200.", "HSE06 relaxation in our DFT code, 8 runs (161 atoms): 15 to 27 s each on one H100.", "HSE06 search for a lower electronic state in our DFT code, 3 runs (161 atoms): 30 to 42 s each on one H100.", "r²SCAN+rVV10 search for a lower electronic state in our DFT code, 3 runs (161 atoms): 186 to 299 s each on 16 vCPUs (AMD EPYC 9755).", "screened hybrid single point in our DFT code (162 atoms): 33 s on one H200.", "screened hybrid single point with a search for a lower electronic state in our DFT code, 3 runs (161 atoms): 45 to 85 s each on one H100.", "rev-vdW-DF2 single point in our DFT code (162 atoms): 27 s on 16 vCPUs (AMD EPYC).", "rev-vdW-DF2 relaxation with a search for a lower electronic state in our DFT code, 3 runs (161 atoms): 126 to 377 s each on 16 vCPUs (AMD EPYC 9755, Intel Xeon 6975P-C).", "r²SCAN+rVV10 spin–orbit single point in our DFT code (162 atoms): 14 s on one H200.", "r²SCAN+rVV10 spin–orbit single point with a search for a lower electronic state in our DFT code, 3 runs (161 atoms): 13 to 27 s each on one H100."]}